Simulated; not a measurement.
{"formula": "Pt2SbS4", "space_group": "I4_1/a", "property": "optical response and colour of a metal", "method": {"name": "r²SCAN", "program": "dft", "known_error": "In our tests on 21 metals, its reflectance near 633 nm missed the measured one by 4 percentage points in the median, but by 19 to 28 in copper, TiN and AuAl₂, and in an earlier test by 38 in VN."}, "notes": ["The spectrum is that of independent particles, without local fields or spin–orbit coupling. The free electrons' damping isn't calculated, but taken as 0.1 eV. The transitions between bands are smeared by 0.1 eV, and their lifetimes, which would smooth peaks and dips, are left out.", "A reflectance is a flat surface's at normal incidence, and the colour is that of its mirror reflection in daylight. They and ε are means over polarisations. The film is free-standing and has that mean ε, and the sunlight is AM1.5G. The sphere is far smaller than the wavelength, and a value for a range is a mean over photon energy. The dip is the lowest clear local minimum from 390 to 750 nm, and its place is only rough.", "The lowest plasmon is taken as the first energy at which ε₁ rises through zero with an ε₂ under 2, or under 5 if that zero is sharp. The strongest peak of energy loss can lie far higher. Over 8 eV ε₁ often grazes zero, so the plasmon can be many eV wide, and another zero could have counted. Its energy hasn't been tested against measurement."], "structure": {"origin_choice": 2, "cell": {"a": 6.744, "c": 11.837}, "sites": [["Pt", "8c", 0, 0, 0], ["Sb", "4b", 0, 0.25, 0.625], ["S", "16f", 0.1526, 0.0484, 0.8262]], "relaxed_in": "r²SCAN", "starting_structure": "a calculated one from the Alexandria database"}, "values": {"unscreened_plasma_energy_of_free_electrons_eV": 1.73, "least_unscreened_plasma_energy_over_polarisations_eV": 0.9, "polarisation_of_plasmon_and_onset": "across c", "lowest_plasmon_eV": 20.97, "interband_onset_eV": null, "reflectance_percent": {"450 nm": 47, "550 nm": 41, "633 nm": 39, "650 nm": 38}, "permittivity_at_633_nm": {"ε1": 17, "ε2": 6.3}, "dip_in_reflectance": {"wavelength_nm": 740, "reflectance_percent": 34}, "interband_ε2": {"0.5 eV": 10, "0.75 eV": 6.7, "1 eV": 7.4, "1.25 eV": 7.5, "1.5 eV": 8.7, "2 eV": 7.0, "3 eV": 20, "5 eV": 9.0}, "colour_CIELAB": {"L*": 70, "a*": 1, "b*": -6, "C*": 6}, "sunlight_absorbed_by_an_opaque_piece_percent": 61, "daylight_through_a_10_nm_film_percent": 34, "width_of_hyperbolic_range_eV": 0.0, "absorption_of_a_small_sphere_in_water_um2_per_um3": {"400 to 700 nm": 5.9, "700 to 1350 nm": 3.4}, "mean_interband_ε2_from_800_to_2500_nm": 7.7}, "ground_state": {"method": "r²SCAN", "program": "dft", "energy_above_hull_meV_per_atom": 61, "magnetic_order": "none"}, "notes_on_the_results": {"notes": ["The free electrons' plasma energy is 1.73 eV (2.0 across c and 0.9 along c). The plasmon is given for light polarised across c, where the crystal conducts best. That polarisation's ε₁ first rises through zero at 0.52 eV, but with an ε₂ of 11 that is too damped to count as a plasmon. The lowest zero that is sharp, or has little loss, is the plasmon at 20.97 eV.", "Up to 8 eV, the mean ε₂ of the transitions between bands has local peaks of 9.1 at 1.1 eV and 20 at 3.0 eV. For light polarised across c, the ε₂ of the transitions between bands is already over 1 at 0.3 eV, the lowest energy that is looked at, so no onset is given. A clear window, in which it stays under 1 just above the plasmon, is looked for only where the plasmon lies under 5 eV.", "At 633 nm, depending on the polarisation, it reflects 38% across c and 41% along c, a contrast of 3 points.", "Between 0.5 and 5 eV, a small sphere of it in water absorbs with its most prominent peak at 1.60 eV, where its cross-section for each volume is 4.7 μm² per μm³ and ε is 9.9 + 7.4i for the polarisation that absorbs most. By 5 eV that cross-section has risen further, to 56. The sphere's plasmon needs ε₁ near −3.5 and a small ε₂.", "From 3.86 eV to 4.54 eV, ε₁ is negative for one polarisation and positive for another, and that is the widest of several such stretches. But to count as hyperbolic it has to be larger in size than ε₂ in both, and no such range is 0.05 eV wide. Within that stretch it comes nearest at 4.05 eV, where ε is 2.3 + 15i across c and −3.5 + 22i along c."]}, "run_times": {"this_property": ["r²SCAN single point with independent-particle optics (14 atoms, 245 k-points, 174 bands, k·p interpolation between the k-points): 1.8 min on 4 vCPUs (AMD EPYC)."]}}